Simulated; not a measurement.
{"formula": "CsGdW2O8", "space_group": "P-3m1", "property": "magnetic ground state among collinear orders", "method": {"name": "r²SCAN", "program": "dft", "known_error": "On compounds whose moments are Gd's in our tests, it told rightly whether a magnet has a net moment or is an antiferromagnet in 74 of 88, and gave a net moment to 14 of the 68 antiferromagnets. Its competing phases and elements may have used any of our builds. Put on one zero, their energies agreed within 0.13 meV per atom in nine of ten, but about one magnetic run in fifty ended in another state."}, "notes": ["The moments are spins alone, and a site's is that within a sphere whose radius is about 0.4 of its atom's shortest bond.", "The values with spin–orbit coupling rest on a further run, with no atom moved and the spins started along c. All the others leave it out.", "In a wide-gap oxide of Ti, V, Nb, Ta, Mo or W, the gap in r²SCAN is typically 0 to 15% below the measured edge of absorption, by our tests."], "caution": "Some of these results are doubtful; see the notes after them.", "values": {"magnetic_order": "ferromagnetic", "kind_of_order_is_decided_in_this_method": false, "net_moment_μB_per_formula_unit": 7.0, "magnetisation_T": 0.31, "site_moments_μB": {"Gd": 6.86}, "with_spin_orbit": {"sizes_of_spin_moments_μB": {"Gd": 6.83}, "net_spin_moment_μB_per_formula_unit": 6.97}, "without_it_on_the_same_k_points": {"sizes_of_spin_moments_μB": {"Gd": 6.86}, "net_spin_moment_μB_per_formula_unit": 7.0}, "list_of_orders": [{"order": "spins opposed in 2/3 of the Gd–Gd pairs at 6.07 Å and all at 8.23 Å", "energy_meV_per_magnetic_atom": -0.2}, {"order": "spins opposed in 2/3 of the Gd–Gd pairs at 6.07 Å and none at 8.23 Å", "energy_meV_per_magnetic_atom": -0.2}, {"order": "spins opposed in none of the Gd–Gd pairs at 6.07 Å and all at 8.23 Å", "energy_meV_per_magnetic_atom": 0.0}, {"order": "parallel spins", "energy_meV_per_magnetic_atom": 0}]}, "structure": {"cell": {"a": 6.072, "c": 8.232}, "sites": [["Cs", "1a", 0, 0, 0], ["Gd", "1b", 0, 0, 0.5], ["W", "2d", "1/3", "2/3", 0.261], ["O", "2d", "1/3", "2/3", 0.0499], ["O", "6i", 0.172, 0.828, 0.3307]], "relaxed_in": "r²SCAN", "starting_structure": "a calculated one from the Open Quantum Materials Database"}, "ground_state": {"method": "r²SCAN", "program": "dft", "energy_above_hull_meV_per_atom": 32}, "notes_on_the_results": {"notes": ["By their coarse meshes of k-points, the list's energies can be several meV off.", "The lowest orders that were compared lie within 1 meV per magnetic atom of each other, so in this method the crystal would order only below about 10 K, if at all, unless other pairs of spins couple more strongly.", "The crystal lies 32 meV per atom above another structure of this formula, one from the Materials Project in space group C2/c.", "The magnetic order is undecided, since the lowest states are too close to rank with confidence. One of them has opposed spins and no net moment, and the values are for another.", "No state is clearly lower than this one, of those found from four collinear starts. The list's distances and energies, per Gd, are from rougher runs with fewer k-points, on the structure relaxed from parallel spins. With the full k-points, and relaxed only where that promised a gain, the best other state lies 0.2 meV per Gd lower. That is so slight that parallel spins are shown by convention. The gap depends on the order: in r²SCAN and on the same k-points, another state, with opposed spins and no net moment, has a gap that is 0.08 eV wider."]}}